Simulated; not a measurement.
{"formula": "AgTeO3", "space_group": "P2_1/m", "property": "Seebeck coefficient against doping and temperature", "of": {"carriers": "electrons"}, "method": {"name": "Boltzmann equation at a constant relaxation time, on r²SCAN's bands with spin–orbit coupling", "program": "The DFT code and BoltzTraP2 26.3.1", "known_error": "In our only tests with gaps over 1 eV in r²SCAN, on three oxides and TiCoSb, whose gaps reach 2.2 eV, it fell short of all 14 measured coefficients, typically by a third."}, "notes": ["BoltzTraP2 interpolated the bands from 179 k-points that symmetry leaves distinct, and misses further points near the edges by about 2 meV.", "Each mass is that of one parabolic band with as many electrons and the same conductivity or Seebeck coefficient.", "The values without an axis are for grains of all orientations side by side. In so low a symmetry the axes are the conductivity's principal ones, which are found anew at each doping and temperature.", "While one sign of carrier conducts, the coefficient depends on how the relaxation time changes with energy, and not on its length. The second set of values has scattering in proportion to the density of states, which in doped crystals missed measurements by more, nearly always falling short, and sometimes had the wrong sign.", "The highest power factor is sought among the dopings of 10¹⁷ to 10²¹ per cm³ that give the coefficient the carriers' own sign, and leave the Fermi level within 0.5 eV of the gap.", "Doping only moves the Fermi level in the static crystal's bands, which is crude at 10²¹ per cm³. Phonon drag and polarons are left out, and whether the crystal can be so doped or so heated isn't calculated.", "The remaining notes are on the crystal's structure and ground state.", "r²SCAN puts Cu's and Ag's filled d levels too high, so such a compound's gap is typically 0.8 to 1.5 eV too narrow, and can close."], "caution": "Some of these results are doubtful; see the notes after them.", "structure": {"cell": {"a": 5.484, "b": 7.414, "c": 6.94, "beta": 101.42}, "sites": [["Ag", "2a", 0, 0, 0], ["Ag", "2e", 0.4301, 0.25, 0.1775], ["Te", "2c", 0, 0, 0.5], ["Te", "2e", 0.5171, 0.25, 0.6816], ["O", "2e", 0.6614, 0.25, 0.9448], ["O", "2e", 0.9021, 0.25, 0.4367], ["O", "4f", 0.2271, 0.0108, 0.3253], ["O", "4f", 0.2626, 0.0639, 0.7224]], "relaxed_in": "r²SCAN", "starting_structure": "a calculated one from the Materials Project"}, "values": {"net_doping_per_cm3": [1e+18, 1e+19, 1e+20, 1e+21], "seebeck_coefficient_microvolt_per_K": {"300 K": [-583, -385, -190, -46], "600 K": [-656, -458, -261, -82], "900 K": [-696, -498, -300, -110]}, "seebeck_coefficient_with_scattering_by_density_of_states_microvolt_per_K": {"300 K": [-565, -367, -174, -36], "600 K": [-635, -437, -240, -61], "900 K": [-671, -473, -275, -83]}, "seebeck_coefficient_by_axis_microvolt_per_K": {"best conducting": {"300 K": [-572, -374, -180, -37], "600 K": [-642, -443, -247, -68], "900 K": [-678, -480, -282, -141]}, "second": {"300 K": [-585, -387, -193, -61], "600 K": [-654, -456, -258, -106], "900 K": [-688, -489, -333, -93]}, "third": {"300 K": [-608, -409, -208, -40], "600 K": [-682, -484, -286, -70], "900 K": [-729, -531, -291, -88]}}, "conductivity_over_relaxation_time_1e18_per_ohm_m_s": {"300 K": [0.018, 0.18, 1.8, 22], "600 K": [0.019, 0.19, 1.9, 21], "900 K": [0.02, 0.2, 2.0, 21]}, "conductivity_over_relaxation_time_by_axis_1e18_per_ohm_m_s": {"best conducting": {"300 K": [0.026, 0.26, 2.6, 25], "600 K": [0.026, 0.26, 2.6, 24], "900 K": [0.025, 0.25, 2.4, 23]}, "second": {"300 K": [0.016, 0.16, 1.7, 21], "600 K": [0.017, 0.17, 1.8, 22], "900 K": [0.018, 0.18, 1.8, 22]}, "third": {"300 K": [0.011, 0.11, 1.2, 19], "600 K": [0.015, 0.15, 1.5, 18], "900 K": [0.017, 0.17, 1.8, 17]}}, "undoped_seebeck_coefficient_microvolt_per_K": {"900 K": -739}, "undoped_seebeck_coefficient_with_scattering_by_density_of_states_microvolt_per_K": {"900 K": -981}, "undoped_seebeck_coefficient_by_axis_microvolt_per_K": {"best conducting": {"900 K": -627}, "second": {"900 K": -711}, "third": {"900 K": -954}}, "undoped_conductivity_over_relaxation_time_1e18_per_ohm_m_s": {"900 K": 0.00036}, "undoped_conductivity_over_relaxation_time_by_axis_1e18_per_ohm_m_s": {"best conducting": {"900 K": 0.00047}, "second": {"900 K": 0.00033}, "third": {"900 K": 0.00029}}, "undoped_carriers_of_each_sign_per_cm3": {"900 K": 1.6e+16}, "fermi_level_above_the_conduction_band_bottom_eV": {"300 K": [-0.12, -0.06, 0.02, 0.21], "600 K": [-0.28, -0.16, -0.03, 0.21], "900 K": [-0.45, -0.27, -0.08, 0.19]}, "conductivity_mass_in_electron_masses": {"300 K": [1.6, 1.6, 1.5, 1.3], "600 K": [1.5, 1.5, 1.4, 1.3], "900 K": [1.4, 1.4, 1.4, 1.4]}, "seebeck_mass_in_electron_masses": {"300 K": [2.0, 2.0, 1.9, 1.5], "600 K": [1.8, 1.8, 1.7, 1.4], "900 K": [1.6, 1.6, 1.6, 1.3]}, "highest_power_factor_over_relaxation_time_1e10_W_per_m_K2_s": {"300 K": 6.9, "600 K": 18, "900 K": 28}, "doping_at_that_power_factor_per_cm3": {"300 K": 2e+20, "600 K": 4e+20, "900 K": 5e+20}, "seebeck_coefficient_at_that_power_factor_microvolt_per_K": {"300 K": -147, "600 K": -145, "900 K": -158}, "gap_of_these_bands_eV": 1.7}, "ground_state": {"method": "r²SCAN", "program": "dft", "energy_above_hull_meV_per_atom": 0, "magnetic_order": "none"}, "notes_on_the_results": {"notes": ["The bands have a gap of 1.70 eV, against a gap of 1.72 eV without spin–orbit coupling.", "Within 0.3 eV of their bottom, the conduction bands have minima at Γ (one valley).", "The undoped values hang on the gap, and the coefficient above all on the assumption that electrons and holes have the same relaxation time. At 900 K they hold only for a perfect crystal, since a real one's defects can outnumber so few carriers. At 900 K the coefficient can be tens of μV/K off, since the sums count no state over 18 kT from the Fermi level. At 300 and 600 K the gap is too wide for the sums to give them."]}, "run_times": {"this_property": ["r²SCAN+SOC single point with band energies, 3 runs (20 atoms, 36 k-points): from 16 s (bands at 5 k-points) to 82 s (bands at 164 k-points) on 16 vCPUs (AMD EPYC), summing to 2.2 min.", "BoltzTraP2, band interpolation and Boltzmann transport (20 atoms, 12 bands, 179 irreducible k-points): 6 s on 4 vCPUs (AMD EPYC).", "BoltzTraP2, band interpolation and search for valleys (20 atoms, 12 bands, 179 irreducible k-points): 3 s on 4 vCPUs (AMD EPYC).", "Together these used 36 vCPU-minutes."]}}